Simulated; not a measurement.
{"material": "ZrTe3", "space_group": "P2_1/m (11)", "method": "Plane-wave PAW DFT in our DFT code, on a perfect, fully ordered crystal, which may really be disordered, or stable only at another pressure or temperature. The main method, r²SCAN, relaxed it at 0 K within its space group, and searched its primitive cell for a lower electronic or magnetic state. Its Fermi surface is in r²SCAN, PBEsol, LAK (the meta-GGA of Lebeda, Aschebrock and Kümmel), HSE06 and r²SCAN with spin–orbit coupling, all from that structure and any moments, with no further search. Spin–orbit coupling is left out unless it's named. The interpolated bands were cut into sheets at a row of energies, for a thermal mean at 295 K, and Chambers's formula was summed over the electrons' semiclassical orbits on them, without magnetic breakdown. Except in any section on phonons, the scattering isn't calculated. Every state is assumed to have either the same mean free path λ or the same relaxation time, whose size then cancels from the weak-field Hall coefficient. In r²SCAN with spin–orbit coupling the sheets are the program's coarser ones, since the run with the usual ones failed. The Hall tensors for assumed scattering in r²SCAN, PBEsol, LAK, HSE06 and r²SCAN with spin–orbit coupling, at 295 and 0 K, and any bands' parts of them, come instead from further runs, in which our own code summed the weak-field limit of Chambers's formula over the sheets' triangles, with no orbits. Those sheets were cut at the usual accuracy.", "definitions": "The Hall tensor R is that of E = (R B) × J, and is negative for electrons. Its mean is a third of its trace. The Hall density is 1/|eR|, from that mean, and counts the carriers only for a single round pocket. ρλ is the resistivity times an equal path, and its mean is that of the mean conductivity. The Hall mobility is the size of the mean R over the mean resistivity, so in an anisotropic metal it mixes directions. It's left out where the anisotropy is extreme, or puts it above the mobility for every choice of axes. The ballistic conductance is per area of the named plane. x lies along a, y in the plane of a and b, and z at right angles to both.", "tests": "Our tests, as shares of a Hall tensor's largest component (or of 0.5e-10 m³/C, if that is more), for assumed scattering: in the main method, finer meshes and sheets moved about 4,000 metals' tensors at 0 K by a median 0.3%, about one in 100 by over 10%, and the worst by 56%. Our own sum over the triangles stands in for the orbits where the usual sheets failed, where ρλ differs over tenfold between directions, or where the tensors at 0 and 295 K lie very far apart. In PBEsol, VASP with BoltzTraP2 repeated 131 cells of up to 8 atoms within a median 2.5% for equal paths and 5% for equal times, though a tenth were over about 20% off, and the worst 73%. The finer settings moved the mean transverse magnetoresistance at 100 T nm by a median 0.3% of itself and up to 20%, where it's over 0.001%. HSE06's k-mesh is twice as coarse as the others', and neither it nor the phonons' meshes were tested.", "lab_check": "Our Hall coefficients missed their lab check, which was fixed beforehand for equal paths. In 15 nonmagnetic compounds at room temperature, two of them silicides and none an aluminide, the main method's differed from the measured ones by a median 59%, with one sign wrong, and 5 of 14 elements' signs were wrong too. For equal times the compounds' differed by 57%, with no sign wrong. With the phonons' own scattering they differed by 39%, with no sign wrong, in the 14 that gave a value. Most of the measurements are of films or were read off figures, and three doubtful ones were left out. Other studies of three of our worst misses, which we looked for only afterwards, differ from those used by up to tenfold and lie nearer to ours, so these figures may overstate our errors up to twofold.", "series": ["The Te–Zr system: Hall coefficients"], "doubts": ["Dispersion may matter to its structure, and was left out, so any weakly bound layers or chains may lie too far apart.", "Some of these results are doubtful; see the notes after them."], "with_the_phonons'_scattering": "Its phonons weren't calculated, so its stability is unchecked too.", "Hall_coefficient_at_295_K_for_assumed_scattering_1e-10_m3_C": {"r²SCAN": {"equal_mean_free_paths": {"xx": 16.1, "xz": 3.94, "yy": -81.5, "zx": 0.121, "zz": 0.487, "mean": -21.6}, "equal_relaxation_times": {"xx": 11.2, "xz": 2.75, "yy": -49.1, "zx": 0.035, "zz": -0.399, "mean": -12.7}}, "PBEsol": {"equal_mean_free_paths": {"xx": 16.8, "xz": 1.72, "yy": -54.2, "zx": 0.039, "zz": 1.43, "mean": -12.0}, "equal_relaxation_times": {"xx": 7.76, "xz": 2.52, "yy": -32.7, "zx": 0.032, "zz": 0.08, "mean": -8.3}}, "LAK": {"equal_mean_free_paths": {"xx": 14.9, "xz": 5.36, "yy": -104.0, "zx": 0.209, "zz": -1.55, "mean": -30.2}, "equal_relaxation_times": {"xx": 11.5, "xz": 2.4, "yy": -59.2, "zx": 0.042, "zz": -0.481, "mean": -16.1}}, "HSE06": {"equal_mean_free_paths": {"xx": 13.6, "xz": 8.07, "yy": -126.0, "zx": 0.289, "zz": -7.34, "mean": -39.9}, "equal_relaxation_times": {"xx": 19.8, "xz": 4.03, "yy": -71.1, "zx": 0.14, "zz": 1.19, "mean": -16.7}}, "r²SCAN with spin–orbit coupling": {"equal_mean_free_paths": {"xx": 25.2, "xz": 5.61, "yy": -56.4, "zx": 0.26, "zz": -2.73, "mean": -11.3}, "equal_relaxation_times": {"xx": 25.5, "xz": 5.2, "yy": -24.7, "zx": 0.101, "zz": 0.347, "mean": 0.373}}}, "its_mean_for_equal_paths": {"sign": "All 5 methods with a value have it negative, though they share that assumption.", "range_across_methods_1e-10_m3_C": 28.6, "as_percent_of_their_mean_size": 120.0, "equal_times_give_the_opposite_sign_in": ["r²SCAN with spin–orbit coupling"]}, "from_that_mean": {"r²SCAN": {"sign": "as of electrons", "Hall_density_1e22_per_cm3": 0.289, "Hall_density_per_atom": 0.089}, "PBEsol": {"sign": "as of electrons", "Hall_density_1e22_per_cm3": 0.521, "Hall_density_per_atom": 0.161}, "LAK": {"sign": "as of electrons", "Hall_density_1e22_per_cm3": 0.206, "Hall_density_per_atom": 0.0636}, "HSE06": {"sign": "as of electrons", "Hall_density_1e22_per_cm3": 0.156, "Hall_density_per_atom": 0.0482}}, "by_band_in_r²SCAN_for_equal_paths": {"about": "The bands near the Fermi level, upwards in energy, but for those with next to no part. Two that a screw axis sticks together on a face of the zone count as one.", "bands": [{"percent_of_the_conductivity": 30.6, "part_of_the_mean_Hall_coefficient_1e-10_m3_C": 9.58}, {"percent_of_the_conductivity": 69.4, "part_of_the_mean_Hall_coefficient_1e-10_m3_C": -31.2}]}, "magnetoresistance": {"about": "The rise of the resistivity in a field, in % and to no finer than 0.001, for equal paths. It depends only on the field times the path. A mean is over fields and currents along x, y and z. These values have no lab check.", "transverse_mean": {"r²SCAN": {"100 T nm": 2.5, "1000 T nm": 52.0}, "PBEsol": {"100 T nm": 2.1, "1000 T nm": 46.0}, "LAK": {"100 T nm": 2.5, "1000 T nm": 52.0}, "HSE06": {"100 T nm": 2.9, "1000 T nm": 61.0}, "r²SCAN with spin–orbit coupling": {"100 T nm": 1.5, "1000 T nm": 49.0}}, "longitudinal_mean": {"r²SCAN": {"100 T nm": 1.1, "1000 T nm": 13.0}, "PBEsol": {"100 T nm": 0.98, "1000 T nm": 12.0}, "LAK": {"100 T nm": 1.1, "1000 T nm": 13.0}, "HSE06": {"100 T nm": 1.3, "1000 T nm": 16.0}, "r²SCAN with spin–orbit coupling": {"100 T nm": 0.82, "1000 T nm": 14.0}}, "in_r²SCAN_at_100_T_nm": {"field along x": {"current along x": 0.12, "current along y": 0.16, "current along z": 1.1}, "field along y": {"current along x": 1.9, "current along y": 0.31, "current along z": 7.9}, "field along z": {"current along x": 2.2, "current along y": 1.7, "current along z": 3.0}}}, "Fermi_surface": {"r²SCAN": {"rho_lambda_1e-16_ohm_m2": {"xx": 18.7, "xz": 0.902, "yy": 56.0, "zx": 0.902, "zz": 492.0, "mean": 40.9}, "mean_speed_1e5_m_s": 5.23, "ballistic_conductance_1e15_S_m2": {"(001)": 0.0398, "(100)": 0.289, "(010)": 0.123, "(110)": 0.218, "(101)": 0.239, "(011)": 0.117, "(111)": 0.204}}, "PBEsol": {"rho_lambda_1e-16_ohm_m2": {"xx": 16.4, "xz": 0.737, "yy": 45.0, "zx": 0.737, "zz": 405.0, "mean": 35.0}, "mean_speed_1e5_m_s": 5.81, "ballistic_conductance_1e15_S_m2": {"(001)": 0.0464, "(100)": 0.334, "(010)": 0.151, "(110)": 0.257, "(101)": 0.276, "(011)": 0.143, "(111)": 0.24}}, "LAK": {"rho_lambda_1e-16_ohm_m2": {"xx": 20.2, "xz": 0.128, "yy": 60.7, "zx": 0.128, "zz": 508.0, "mean": 44.2}, "mean_speed_1e5_m_s": 5.16, "ballistic_conductance_1e15_S_m2": {"(001)": 0.0376, "(100)": 0.266, "(010)": 0.112, "(110)": 0.202, "(101)": 0.22, "(011)": 0.107, "(111)": 0.189}}, "HSE06": {"rho_lambda_1e-16_ohm_m2": {"xx": 27.5, "xz": 1.48, "yy": 73.3, "zx": 1.48, "zz": 655.0, "mean": 58.2}, "mean_speed_1e5_m_s": 5.04, "ballistic_conductance_1e15_S_m2": {"(001)": 0.0299, "(100)": 0.196, "(010)": 0.0909, "(110)": 0.155, "(101)": 0.162, "(011)": 0.0866, "(111)": 0.145}}, "r²SCAN with spin–orbit coupling": {"rho_lambda_1e-16_ohm_m2": {"xx": 19.9, "xz": -0.599, "yy": 61.0, "zx": -0.599, "zz": 502.0, "mean": 43.7}, "mean_speed_1e5_m_s": 5.59, "ballistic_conductance_1e15_S_m2": {"(001)": 0.0374, "(100)": 0.268, "(010)": 0.109, "(110)": 0.205, "(101)": 0.222, "(011)": 0.104, "(111)": 0.192}}}, "at_0_K": {"Hall_coefficient_1e-10_m3_C": {"r²SCAN": {"equal_mean_free_paths": {"xx": 18.5, "xz": 13.1, "yy": -76.3, "zx": 0.38, "zz": 0.516, "mean": -19.1}, "equal_relaxation_times": {"xx": 9.89, "xz": 3.47, "yy": -51.4, "zx": 0.007, "zz": -1.83, "mean": -14.5}}, "LAK": {"equal_mean_free_paths": {"xx": 12.2, "xz": 11.5, "yy": -119.0, "zx": 0.34, "zz": -5.08, "mean": -37.3}, "equal_relaxation_times": {"xx": 10.1, "xz": 2.12, "yy": -69.6, "zx": -0.003, "zz": -1.33, "mean": -20.3}}, "HSE06": {"equal_mean_free_paths": {"xx": 16.4, "xz": 16.6, "yy": -70.3, "zx": 0.618, "zz": -10.2, "mean": -21.4}, "equal_relaxation_times": {"xx": 18.6, "xz": 4.51, "yy": -44.9, "zx": 0.17, "zz": 0.845, "mean": -8.49}}, "r²SCAN with spin–orbit coupling": {"equal_mean_free_paths": {"xx": 22.1, "xz": 10.8, "yy": -60.5, "zx": 0.445, "zz": -2.03, "mean": -13.5}, "equal_relaxation_times": {"xx": 24.1, "xz": 5.72, "yy": -25.9, "zx": 0.085, "zz": 0.303, "mean": -0.512}}}, "largest_change_of_a_component_with_finer_meshes_and_sheets_in_r²SCAN": {"equal_mean_free_paths": {"1e-10_m3_C": 0.15, "percent_of_the_largest_component": 0.2}, "equal_relaxation_times": {"1e-10_m3_C": 0.082, "percent_of_the_largest_component": 0.2}}}, "copper_calculated_likewise": {"Hall_coefficient_at_295_K_1e-10_m3_C": {"with_the_phonons'_scattering": {"r²SCAN": -0.399, "PBEsol": -0.389, "RPBE": -0.477}, "equal_mean_free_paths": {"r²SCAN": -0.357, "PBEsol": -0.358, "LAK": -0.35, "HSE06": -0.375}, "equal_relaxation_times": {"r²SCAN": -0.452, "PBEsol": -0.453, "LAK": -0.444, "HSE06": -0.472}}, "transverse_magnetoresistance_at_100_T_nm_percent": {"r²SCAN": 0.027, "PBEsol": 0.027, "LAK": 0.027, "HSE06": 0.028}}, "structure_in_r²SCAN": {"conventional_cell": {"lengths_A": [5.9579, 3.9852, 10.4768], "angles_deg": [90.0, 97.52, 90.0]}, "primitive_vectors_A": [[5.9579, 0.0, 0.0], [0.0, 3.9852, 0.0], [-1.3709, 0.0, 10.3867]], "fractional_sites": [["Zr", 0.2129, 0.25, 0.3384], ["Zr", 0.7871, 0.75, 0.6616], ["Te", 0.0606, 0.25, 0.8235], ["Te", 0.9394, 0.75, 0.1765], ["Te", 0.5934, 0.25, 0.8278], ["Te", 0.4066, 0.75, 0.1722], ["Te", 0.7375, 0.25, 0.4483], ["Te", 0.2625, 0.75, 0.5517]]}, "notes_on_the_results": {"doubts": ["For a field along at least one axis, the Hall coefficient's sign depends on the scattering.", "In r²SCAN its ρλ differs 26-fold between directions, so a polycrystal's Hall coefficient can lie far from this mean.", "In r²SCAN, PBEsol, LAK, HSE06 and r²SCAN with spin–orbit coupling it conducts so poorly in some direction that the Hall components with the current or the Hall voltage along it, and so their mean, may be numerically unsure."]}, "run_times": ["r²SCAN relaxation of the crystal, with a search for lower electronic states, in our DFT code (8 atoms): 204 s on 32 vCPUs (Intel Xeon).", "r²SCAN Fermi sheets at 295 K, with their orbits in a magnetic field, in our DFT code (8 atoms): 174 s on 16 vCPUs (Intel Xeon).", "r²SCAN Fermi sheets at 0 K, with their orbits in a magnetic field, in our DFT code, 2 runs (8 atoms): 35 to 157 s each on 16 vCPUs (AMD EPYC, Intel Xeon).", "PBEsol Fermi sheets at 295 K, with their orbits in a magnetic field, in our DFT code (8 atoms): 148 s on 16 vCPUs (Intel Xeon).", "LAK Fermi sheets at 295 K, with their orbits in a magnetic field, in our DFT code (8 atoms): 106 s on 16 vCPUs (AMD EPYC).", "LAK Fermi sheets at 0 K, with their orbits in a magnetic field, in our DFT code (8 atoms): 46 s on 16 vCPUs (AMD EPYC).", "HSE06 Fermi sheets at 295 K, with their orbits in a magnetic field, in our DFT code (8 atoms): 238 s on 16 vCPUs (Intel Xeon).", "HSE06 Fermi sheets at 0 K, with their orbits in a magnetic field, in our DFT code (8 atoms): 73 s on 16 vCPUs (AMD EPYC).", "r²SCAN with spin–orbit coupling Fermi sheets at 295 K, with their orbits in a magnetic field, in our DFT code, in which at least one calculation stopped for want of memory: 395 s on 16 vCPUs (Intel Xeon).", "r²SCAN with spin–orbit coupling Fermi sheets at 295 K, with their orbits in a magnetic field, in our DFT code (8 atoms): 84 s on 16 vCPUs (AMD EPYC).", "r²SCAN with spin–orbit coupling Fermi sheets at 0 K, with their orbits in a magnetic field, in our DFT code (8 atoms): 192 s on 16 vCPUs (Intel Xeon).", "r²SCAN Fermi sheets at 295 K, for the sum over their triangles, in our DFT code (8 atoms): 655 s on 16 vCPUs (Intel Xeon).", "PBEsol Fermi sheets at 295 K, for the sum over their triangles, in our DFT code (8 atoms): 196 s on 16 vCPUs (AMD EPYC).", "LAK Fermi sheets at 295 K, for the sum over their triangles, in our DFT code (8 atoms): 841 s on 16 vCPUs (Intel Xeon).", "HSE06 Fermi sheets at 295 K, for the sum over their triangles, in our DFT code (8 atoms): 606 s on 16 vCPUs (Intel Xeon).", "r²SCAN with spin–orbit coupling Fermi sheets at 295 K, for the sum over their triangles, in our DFT code, in which at least one calculation stopped for want of memory: 143 s on 16 vCPUs (AMD EPYC).", "r²SCAN with spin–orbit coupling Fermi sheets at 295 K, for the sum over their triangles, in our DFT code (8 atoms): 1,342 s on 32 vCPUs (Intel Xeon).", "r²SCAN Fermi sheets at 0 K, for the sum over their triangles, in our DFT code (8 atoms): 68 s on 16 vCPUs (AMD EPYC)."]}